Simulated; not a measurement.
{"property": "capture of carriers at a defect's level", "host": "wurtzite GaN", "formula": "GaN", "space_group": "P6_3mc", "defect": "Li on a site of Ga next to P on a site of N", "symbol": "Li_Ga–P_N", "level": "(+2/+1)", "method": "Every value is calculated by DFT, and not measured, in our plane-wave PAW DFT code. Each is under its method's name: the screened hybrid HSE06; DD-r²SCAN, which is r²SCAN with a share of 1/ε∞ = 0.184 of unscreened exact exchange; the middle-range hybrid HISS; or plain r²SCAN, whose gap is too narrow. The cell has 156 sites, on r²SCAN's lattice, with one mean-value k-point and smooth cutoffs centred on 480 eV (HSE06 and HISS) and 510 eV (DD-r²SCAN and r²SCAN). Each charge's start came from a search of many sites, shapes and spins in r²SCAN and HSE06, on an earlier build. HSE06 relaxed those starts. To find two states that a downhill path joins, one charge's structure is then given the other charge and relaxed. Each method relaxed both states at those spins, and followed each along the line through the minima, with closed shells kept unpolarised. Lower electronic states were searched for at both minima's structures, and not at the other points. The points take a looser SCF tolerance than the default, which moved a test's energy by under 0.2 meV. Where the carrier leaves its orbital on the defect, the difference of the two curves is extended as a straight line. Levels have Kumagai and Oba's correction (Phys. Rev. B 89, 195205), and count from that method's own band edges. The ions beyond the cell are added, as a second vibration that a point charge displaces, to the relaxation energies, Huang–Rhys factors, light, barriers and cross-sections. Cross-sections follow Alkauskas, Yan and Van de Walle (Phys. Rev. B 90, 075202), on each method's anharmonic curves. All take HSE06's electron–phonon coupling with the bands within 26 meV of the edge, uncorrected for the cell's charge, and a point charge's Sommerfeld factor at HSE06's harmonic mean mass. That analysis is by our own code. There is no spin–orbit coupling, dispersion term, vibrational entropy or narrowing of the gap by vibrations.", "lab_check": {"result": "This kind missed most of the marks that were set before it was compared with measurements. Only its levels passed. The figures are HSE06's, mostly for Si, Ge and GaN, and no gate oxide or silicon nitride was checked.", "levels": "Passed in HSE06 and DD-r²SCAN, and missed in the other two. 55 of 57 were found, and missed by 0.13 eV on average (10% of the gap), and by up to 0.67. DD-r²SCAN's missed by 0.13, HISS's by 0.18 and r²SCAN's by 0.28. Differences within a host missed by 0.14 eV, which is 90% of their mean size, though those over 0.2 eV had the right sign in 93% of pairs. The only three in oxides (Ga₂O₃ and ZnO) were all about 0.4 eV too shallow (34 to 71% of their depth). HSE06's gaps of GaN and AlN are 8% too narrow, and the other hybrids' 5 to 16% too wide. Oxides' gaps may be further off.", "relaxation_energies": "Missed. 20 were too large by 0.17 eV on average (53% of the measured mean), as an offset and not a factor, and the other hybrids' were larger still. In GaN about 0.07 eV of that comes from how the measured ones are defined. Changes within a host were good to 28%, and those over 0.1 eV had the right sign in 96% of pairs. Ten phonon energies were 37% too low, largely as they leave out the ions beyond the cell.", "light": "Missed. All 16 energies were too low, by 0.45 eV on average (17%; DD-r²SCAN's missed by 12% and HISS's by 11%) and by up to 1.3 in ZnO, though changes over 0.2 eV within a host all had the right sign. Ten widths in GaN were within 11% on average, but their order was unreliable.", "cross_sections": "Missed badly. 30 of 44 got a value. The 16 that release under three times their relaxation energy were off by a median factor of 10, and by up to 10⁵. The other 14 were off by a median factor of about 6,000, and by up to 10¹⁰ or more, nearly all too low, as were all 7 at attractive centres.", "barriers": "Missed. The cross-sections' own had a value for only 11, which missed by 0.02 eV on average, or as much as their size. Of the 16 classical barriers on the curves, 8 were under 0.1 eV, and the rest were 0.12 to 2.3 eV. So a high barrier or a small cross-section here doesn't show that the real capture is slow."}, "known_error": "A random sample, of 69 levels of 25 defects, was repeated in HSE06 in a cell about twice as large, at one k-point. In gaps over 2 eV the levels moved by 0.3% of the gap on average, the relaxation energies by 1.5% of their mean and the barriers by 5% of theirs. In narrower gaps those were 1.3%, 7% and 27%, the last mostly in a few cases. Cross-sections typically moved under twofold, but at worst by over 10⁵ (in Ge). By the later, fuller set of those repeats, about one in nine distances between the minima, and one in seven Huang–Rhys factors, moved by 10% or more. Searching 26 crossings in all coordinates changed their barriers by about 20% of their mean, and lowered 5 by over 0.1 eV. In a small cell, VASP's HSE06 repeated 172 sums of the two relaxation energies to 0.3% of their mean in the wider gaps, and to 0.5% in the narrower. In one more it ended in another electronic state, and was 55% higher. A barrier that rests on an extended curve is rough. Searching 61 defects again, with three times the random moves, found a lower state at 7 of their 183 stable charges (4%).", "definitions": "Q is the mass-weighted distance along the straight line from the higher charge's minimum (x = 0) to the lower's (x = 1). A charge's relaxation energy is its energy at the other's structure above its own minimum. Its phonon energy is from the cell's curvature along Q about that minimum, and its Huang–Rhys factor counts the phonons in its relaxation. A barrier on the curves is the least classical energy at which the two states meet, with the carrier at its band's edge. Tunnelling or a crossing off the line can make a real activation energy far lower, and a repulsive centre's field adds to it. Marcus's is (released − λ)²/4λ, for the mean relaxation energy λ, where the two are within twofold. A capture is inverted if it releases more than the final charge's relaxation energy. Light's energies are vertical ones, between the level and that band's edge. They're given where they lie in the gap and both charges keep the carrier on the defect, and don't show that it glows. A width is at half height, for a Gaussian. It takes one vibration along the line for all those in the cell, and so is narrower than they would give wherever soft and stiff ones both take part. A cross-section is for direct capture by many phonons alone, into one final structure, and is the coefficient over √(3kT/m), with the density-of-states mass. It leaves out capture through excited or hydrogen-like states, other vibrations, Auger capture and light, so a real one can be far larger. The carrier is taken to be in its band, though many oxides trap holes by themselves. A host's atom between the sites, with an empty site beside it, has sometimes just swung aside by about 1 Å, with its bonds whole. A small v is a vacancy.", "notes_with_values_in_HSE06_unless_they_name_another_method": ["Some of these results are doubtful; see the notes after them."], "band_gap_eV": {"HSE06": 3.21, "DD-r²SCAN": 3.69, "HISS": 4.06, "r²SCAN": 2.36}, "level_above_valence_band_eV": {"HSE06": 1.5, "DD-r²SCAN": 1.55, "HISS": 1.73, "r²SCAN": 0.79}, "distance_between_the_minima_u½Å": {"HSE06": 6.0, "DD-r²SCAN": 6.29, "HISS": 6.7, "r²SCAN": 5.69}, "longest_move_of_an_atom_Å": {"HSE06": 0.75, "DD-r²SCAN": 0.79, "HISS": 0.84, "r²SCAN": 0.72}, "part_of_each_relaxation_energy_from_ions_beyond_the_cell_eV": 0.14, "states": [{"charge": 2, "net_spin_μB": 0, "structure_in_HSE06": "One P lies 0.81 Å from a 4-fold site of Ga, with 2 N at 1.80 to 1.81 Å, 1 Li at 2.24 Å and 1 Ga at 2.41 Å. One Li lies between the sites, with 4 N at 1.94 to 2.32 Å, 1 P at 2.24 Å and 3 Ga at 2.24 to 2.51 Å. A 4-fold site of N is empty, 1.39 Å from the P and 3.44 Å from the Li. Those two atoms are 2.24 Å apart.", "relaxation_energy_eV": {"HSE06": 1.44, "DD-r²SCAN": 1.36, "HISS": 1.55, "r²SCAN": 1.08}, "phonon_energy_meV": {"HSE06": 47, "DD-r²SCAN": 46, "HISS": 48, "r²SCAN": 45}, "Huang_Rhys_factor": {"HSE06": 29.0, "DD-r²SCAN": 28.0, "HISS": 31.0, "r²SCAN": 23.0}}, {"charge": 1, "net_spin_μB": 1, "structure_in_HSE06": "One P lies 0.89 Å from a 4-fold site of N, with 1 N at 1.74 Å, 1 Li at 2.28 Å and 2 Ga at 2.32 to 2.34 Å. One Li lies 0.99 Å from a 4-fold site of Ga, with 3 N at 1.88 to 2.00 Å, 1 P at 2.28 Å and 3 Ga at 2.49 to 2.72 Å. Those two atoms are 2.28 Å apart. Of the host's other atoms, these have drawn apart: N–Ga from 1.95 to 2.70 Å.", "relaxation_energy_eV": {"HSE06": 1.42, "DD-r²SCAN": 1.61, "HISS": 1.8, "r²SCAN": 1.44}, "phonon_energy_meV": {"HSE06": 30, "DD-r²SCAN": 31, "HISS": 32, "r²SCAN": 30}, "Huang_Rhys_factor": {"HSE06": 44.0, "DD-r²SCAN": 49.0, "HISS": 53.0, "r²SCAN": 44.0}}], "electron_capture": {"reaction": "Li_Ga–P_N(+2) + e⁻ → Li_Ga–P_N(+1)", "centre": "attractive", "energy_released_eV": {"HSE06": 1.72, "DD-r²SCAN": 2.14, "HISS": 2.33, "r²SCAN": 1.58}, "barrier_rests_on_an_extended_curve_in": "HSE06, DD-r²SCAN, HISS and r²SCAN", "barrier_on_the_curves_eV": {"HSE06": 0.01, "DD-r²SCAN": 0.06, "HISS": 0.04, "r²SCAN": 0.0}, "Marcus's_barrier_eV": {"HSE06": 0.01, "DD-r²SCAN": 0.07, "HISS": 0.06, "r²SCAN": 0.02}, "emitted_light_eV": {"HSE06": 0.3, "DD-r²SCAN": 0.53, "HISS": 0.54, "r²SCAN": 0.13}, "absorbed_light_that_frees_the_carrier_eV": {"HSE06": 3.16, "DD-r²SCAN": 3.5, "HISS": 3.89}, "doubts_on_the_cross_section": "The coupling along the line is very weak, as it is where symmetry forbids it, so other vibrations, or a band just past the edge, may carry the capture. An attractive centre often captures much faster through its hydrogen-like states.", "direct_multiphonon_cross_section_at_300_K_cm²": {"HSE06": 4.7e-16, "DD-r²SCAN": 1.3e-16, "HISS": 2.4e-16, "r²SCAN": 5.1e-16}, "its_range_among_the_hybrids_in_decades": 0.6, "in_HSE06": {"coupling_eV_per_u½Å": 0.0009, "coupling_taken_at": "Li_Ga–P_N(+1)", "Sommerfeld_factor_at_300_K": 15.0, "coefficient_at_300_K_cm³_per_s": 1.2e-08, "cross_section_cm²": {"150 K": 9.7e-16, "450 K": 2.9e-16}, "its_activation_energy_near_300_K_eV": -0.03}}, "hole_capture": {"reaction": "Li_Ga–P_N(+1) + h⁺ → Li_Ga–P_N(+2)", "centre": "repulsive", "energy_released_eV": {"HSE06": 1.5, "DD-r²SCAN": 1.55, "HISS": 1.73, "r²SCAN": 0.79}, "barrier_on_the_curves_eV": {"HSE06": 0.0, "DD-r²SCAN": 0.04, "HISS": 0.04, "r²SCAN": 0.09}, "Marcus's_barrier_eV": {"HSE06": 0.0, "DD-r²SCAN": 0.0, "HISS": 0.0, "r²SCAN": 0.04}, "emitted_light_eV": {"HSE06": 0.06, "DD-r²SCAN": 0.19, "HISS": 0.17}, "absorbed_light_that_frees_the_carrier_eV": {"HSE06": 2.91, "DD-r²SCAN": 3.16, "HISS": 3.52, "r²SCAN": 2.23}, "no_cross_section": "No usable electron–phonon coupling was obtained."}, "agreement_between_methods": {"the_level_lies": {"in the gap's lower half": "HSE06, DD-r²SCAN, HISS and r²SCAN"}, "the_lower_barrier_on_the_curves_is": {"neither, within 0.05 eV or both too high": "HSE06, DD-r²SCAN and HISS", "the electron's": "r²SCAN"}, "the_electron's_capture_is": {"inverted": "HSE06, DD-r²SCAN, HISS and r²SCAN"}, "the_hole's_capture_is": {"inverted": "HSE06, DD-r²SCAN and HISS", "not inverted": "r²SCAN"}, "range_of_λ_among_the_hybrids_as_percent_of_its_mean": 16}, "atoms_in_HSE06": {"orbital_that_takes_the_carrier": "By Löwdin's projections at x = 0.43 and one k-point, which can make like atoms differ, it has 35% on P1 (mostly p), 18% on N2 (mostly p) and 12% on Ga4 (mostly p), and 3% on the half of the atoms that is furthest from the defect.", "bonds_and_near_distances_that_change_most_Å_from_+2_to_+1": ["N2–P1 1.813 → 2.943", "Ga4–P1 3.179 → 2.335", "N4–Li1 2.320 → 2.807", "N1–Ga5 2.229 → 2.703", "Ga5–Li1 2.386 → 2.716", "N2–Ga6 2.179 → 1.910"], "columns": "atom | place at x = 0, in Å from the defect's middle | move to x = 1, in Å | moments at x = 0 and 1, in μB | Bader charges likewise", "nearest_atoms": ["P1 | 0.09 -0.46 0.06 | 0.31 -0.19 -0.66 | 0.00 0.42 | 0.80 0.17", "Li1 | -1.39 1.14 0.57 | 0.39 -0.33 -0.12 | 0.00 0.02 | 0.86 0.85", "N1 | -1.59 -0.69 -0.55 | 0.26 -0.10 -0.17 | 0.00 0.07 | -1.79 -1.81", "N2 | -0.22 0.10 1.75 | -0.08 0.16 0.35 | 0.00 0.08 | -1.80 -1.71", "N3 | -0.38 2.28 -0.63 | 0.05 -0.07 -0.03 | 0.00 0.06 | -1.71 -1.70", "Ga1 | 1.14 -2.64 0.16 | 0.10 -0.06 -0.02 | 0.00 0.04 | 1.50 1.51", "Ga2 | 2.98 0.40 0.07 | 0.06 0.00 0.05 | 0.00 0.03 | 1.56 1.59", "Ga3 | -1.92 3.21 -0.07 | 0.04 -0.12 0.06 | 0.00 0.01 | 1.65 1.66", "Ga4 | 1.28 -0.62 -2.89 | -0.05 0.01 0.10 | 0.00 0.04 | 1.59 1.52", "N4 | -1.87 2.96 1.92 | -0.01 0.04 0.04 | 0.00 0.00 | -1.70 -1.69", "Ga5 | -3.53 0.26 0.00 | -0.12 0.10 0.08 | 0.00 0.01 | 1.63 1.60", "Ga6 | -0.24 2.11 2.57 | -0.04 -0.03 0.08 | 0.00 0.01 | 1.65 1.68"]}, "curves_in_HSE06": {"columns": "x | Q in u½Å | the cell's energy in eV above its own minimum, of Li_Ga–P_N(+2) | of Li_Ga–P_N(+1). Brackets mark a point that the curve leaves out, as one charge's electrons are changing their state there or before it, and a dash one that wasn't obtained.", "points": ["-0.37 | -2.24 | 2.681 | (4.109)", "-0.30 | -1.81 | 1.462 | (2.865)", "-0.22 | -1.32 | 0.629 | (2.000)", "-0.17 | -1.00 | 0.317 | (1.666)", "0.00 | 0.00 | 0.000 | (1.272)", "0.14 | 0.86 | 0.121 | 1.127", "0.29 | 1.71 | 0.367 | 0.876", "0.43 | 2.57 | 0.632 | 0.630", "0.57 | 3.43 | 0.860 | 0.403", "0.71 | 4.29 | 1.030 | 0.210", "0.86 | 5.14 | 1.155 | 0.064", "1.00 | 6.00 | 1.295 | 0.000", "1.22 | 7.35 | 1.762 | 0.253", "1.33 | 8.00 | 2.210 | 0.636", "1.47 | 8.79 | 3.072 | 1.446", "1.59 | 9.53 | 4.305 | 2.656"]}, "host_crystal": {"primitive_cell_Å": ["3.1839 0.0000 0.0000", "-1.5920 2.7574 0.0000", "0.0000 0.0000 5.1846"], "supercell_matrix": [[3, -1, 1], [-2, -3, 2], [1, -2, -2]], "nearest_image_Å": 12.6, "means_over_directions_in_r²SCAN": {"optical_permittivity": 5.43, "static_permittivity": 9.95, "mean_longitudinal_optical_phonon_meV": 91}, "masses_of_one_band_and_valley_in_HSE06": {"electron": {"density_of_states": 0.2, "harmonic_mean": 0.2}, "hole": {"density_of_states": 1.4, "harmonic_mean": 0.51}}}, "notes_on_the_results": {"notes_with_values_in_HSE06_unless_they_name_another_method": ["This Li_Ga–P_N(+2) lies 0.23 eV above the lowest that was found at that charge, and so is metastable. The level between the two charges' lowest states is at 1.72 eV from the valence band's edge.", "In Li_Ga–P_N(+2), Li has left its site.", "The search for starts, in HSE06 or r²SCAN, met a state well under its own lowest Li_Ga–P_N(+2), at this charge or another, in which the host had rearranged further or another defect had formed. That state wasn't taken as a start.", "In Li_Ga–P_N(+2) an atom has taken another's site.", "Li_Ga–P_N(+1) is never the lowest charge (a negative U), by at least 0.38 eV: +2 and -1 are equal at 1.34 eV from the valence band's edge.", "In HSE06, DD-r²SCAN, HISS and r²SCAN the carrier changes its orbital on the defect between the minima. The curves keep to one orbital, so barriers beyond that change are less sure.", "In HSE06, DD-r²SCAN, HISS and r²SCAN an atom moves by over 0.6 Å, so one straight vibration describes the change only roughly."]}, "run_times": ["HSE06 relaxation and search for lower electronic states in our DFT code, 4 runs (156 atoms): 22 to 41 s each on one H100.", "HSE06 in our DFT code: both charges' relaxations, the points of both curves, and the searches for lower electronic states (156 atoms): 232 s on one H100.", "HSE06 relaxation of the perfect supercell, and band edges in the primitive cell, in our DFT code (156 atoms): 19 s on one H200.", "HSE06 electron–phonon couplings with the band edges in our DFT code (156 atoms): 126 s on one H100.", "DD-r²SCAN in our DFT code: both charges' relaxations, the points of both curves, and the searches for lower electronic states (156 atoms): 290 s on one H100.", "DD-r²SCAN relaxation of the perfect supercell, and band edges in the primitive cell, in our DFT code (156 atoms): 17 s on one H200.", "HISS in our DFT code: both charges' relaxations, the points of both curves, and the searches for lower electronic states (156 atoms): 366 s on one H100.", "HISS relaxation of the perfect supercell, and band edges in the primitive cell, in our DFT code (156 atoms): 28 s on one H200.", "r²SCAN in our DFT code: both charges' relaxations, the points of both curves, and the searches for lower electronic states (156 atoms): 1,266 s on 32 vCPUs (AMD EPYC 9755).", "r²SCAN relaxation of the perfect supercell, and band edges in the primitive cell, in our DFT code (156 atoms): 12 s on one H200."]}